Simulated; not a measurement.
{"formula": "Ti4PdC2", "space_group": "Cmcm", "property": "Bader charges", "method": {"name": "r²SCAN, with Bader's analysis of the density", "program": "our DFT code", "known_error": "In our tests on over 100 crystals, our DFT code's and VASP's mean charges of an element differed by 0.01 e in the median, and by about 0.3 e at most, in perchlorates, where our DFT code's match a calculation with all the electrons."}, "notes": ["Sites are numbered by element in the order of the structure's list, and are given only where an element's atoms differ by 0.05 e or more.", "A Bader charge is not an oxidation state: in a salt it's usually smaller, and in an alloy it also counts how the atoms share the space.", "Our own script averages the atoms' charges, and gives any maximum of the density on a bond between two like atoms of a non-metal or metalloid to those atoms.", "Electrons between the atoms, as in an electride, count as an atom's unless the density has a maximum there."], "values": {"mean_charges_e": {"Ti": 1.48, "Pd": -1.85, "C": -2.04}, "charges_of_unlike_sites_e": {"Ti1": 1.65, "Ti2": 1.22, "Ti3": 1.53}, "mean_basin_volumes_Å3": {"Ti": 9.9, "Pd": 23.8, "C": 13.8}}, "structure": {"cell": {"a": 3.107, "b": 10.494, "c": 11.19}, "sites": [["Ti", "4a", 0, 0, 0], ["Ti", "4c", 0, 0.4214, 0.25], ["Ti", "8f", 0, 0.2622, 0.6046], ["Pd", "4c", 0, 0.1097, 0.25], ["C", "8f", 0, 0.3652, 0.0593]], "relaxed_in": "r²SCAN", "starting_structure": "a calculated one from the Alexandria database"}, "ground_state": {"method": "r²SCAN", "program": "our DFT code", "energy_above_hull_meV_per_atom": 52, "magnetic_order": "none"}, "run_times": {"this_property": ["Our DFT code, r²SCAN single point with Bader charges (14 atoms, 576 k-points): 16 s on 16 vCPUs (AMD EPYC)."]}}